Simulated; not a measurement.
{"formula": "Mg3Zr4", "space_group": "P6_3/m", "property": "Bader charges", "method": {"name": "r²SCAN, with Bader's analysis of the density", "program": "our DFT code", "known_error": "In our tests on over 100 crystals, our DFT code's and VASP's mean charges of an element differed by 0.01 e in the median, and by about 0.3 e at most, in perchlorates, where our DFT code's match a calculation with all the electrons."}, "notes": ["Sites are numbered by element in the order of the structure's list, and are given only where an element's atoms differ by 0.05 e or more.", "A Bader charge is not an oxidation state: in a salt it's usually smaller, and in an alloy it also counts how the atoms share the space.", "Our own script averages the atoms' charges, and gives any maximum of the density on a bond between two like atoms of a non-metal or metalloid to those atoms.", "Electrons between the atoms, as in an electride, count as an atom's unless the density has a maximum there."], "caution": "The crystal's structure or ground state is in some doubt; see the notes after the results.", "structure": {"cell": {"a": 8.562, "c": 5.006}, "sites": [["Mg", "6h", 0.0476, 0.2369, 0.25], ["Zr", "2c", "1/3", "2/3", 0.25], ["Zr", "6h", 0.4743, 0.3748, 0.25]], "relaxed_in": "r²SCAN", "starting_structure": "a calculated one from the Open Quantum Materials Database"}, "values": {"mean_charges_e": {"Mg": 1.14, "Zr": -0.85}, "charges_of_unlike_sites_e": {"Zr1": -0.47, "Zr2": -0.97}, "mean_basin_volumes_Å3": {"Mg": 10.0, "Zr": 32.2}, "electrons_outside_the_atoms_per_formula_unit": 0.02}, "ground_state": {"method": "r²SCAN", "program": "our DFT code", "energy_above_hull_meV_per_atom": 54, "magnetic_order": "none"}, "notes_on_the_results": {"notes": ["The density has maxima away from the nuclei, whose 0.02 electrons per formula unit belong to no atom.", "The remaining notes are on the crystal's structure and ground state.", "Another structure of this formula, one from Alexandria in space group I4/mmm, lies 49 meV per atom below the crystal."]}, "run_times": {"this_property": ["Our DFT code, r²SCAN single point with Bader charges (14 atoms, 360 k-points): 18 s on 16 vCPUs (AMD EPYC)."]}}